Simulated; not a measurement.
{"series": "On α-AlF₃(01-12) at its fivefold site, one Al atom takes one CH₃COO after another", "what_changes": "their number", "about": "These values are gathered from the members' own records, and the series may have further members that aren't given here. A pair of members is compared in the methods that have both. The methods disagree on it if two put it in opposite orders, each by more than any stated margin, and it's otherwise too close to tell if one is within that margin. Signs are counted likewise. A percentage is null where the mean size is within the margin. Agreement between methods doesn't show that they're right.", "quantities": [{"quantity": "the energy to take up the last ligand from its acid, in eV", "methods_and_checks": ["A model of a step in thermal atomic layer etching. Materials and reagents are varied systematically, so this pair needn't be a known or workable etch. Each value is the energy of its equation's right side less the left, so a large positive one is a very unfavourable step. What isn't in square brackets is a gas. Each gas is the one written molecule, though some would condense or form dimers, as those of Al and Ga do strongly. Plane-wave PAW DFT, with no zero-point terms. Learned potentials proposed the structures, r²SCAN+rVV10 converged them, and any other method is a single point on those. RPBE has no dispersion term, so can put a state that dispersion binds, as it does a large adsorbed molecule, far too high. This sort missed our check against the temperatures at which chlorosilanes and TiCl₄ begin to etch fluoride powders, which tests only an order. Over 17 cases, the energy of an atom's whole removal from one flat face in r²SCAN+rVV10 put 28 of 38 like pairs (74%) in the measured order, where the mark was 75% and chance gives 50%. Those cases rest on seven slabs, and no other ligand or sort of surface was tested. With two or more ligands on the atom, one search alone can miss a far lower form. "], "members": [{"member": "1", "note": "[surface] + CH₃COOH → [Al with 1 CH₃COO] + HF.", "r²SCAN+rVV10": -1.27, "HSE06-D3(BJ)": -1.21, "rev-vdW-DF2": -1.12, "RPBE": -0.57, "ωB97M-V": -1.28}, {"member": "2", "note": "[Al with 1 CH₃COO] + CH₃COOH → [Al with 2 CH₃COO] + HF. By a learned potential, the surface with 2 CH₃COO on its Al atom and 2 F fewer is metastable by about 1.1 eV.", "r²SCAN+rVV10": -0.06, "HSE06-D3(BJ)": 0.12, "rev-vdW-DF2": 0.04, "RPBE": 0.92, "ωB97M-V": -0.13}, {"member": "3", "note": "[Al with 2 CH₃COO] + CH₃COOH → [Al with 3 CH₃COO] + HF. With 3 CH₃COO, 1 of the surface's own F has gone to a new site, and that state's energy includes this, on which the methods can differ much. By a learned potential, the surface with 3 CH₃COO on its Al atom and 3 F fewer is metastable by about 1.9 eV.", "r²SCAN+rVV10": 0.78, "HSE06-D3(BJ)": 0.86, "rev-vdW-DF2": 0.91, "RPBE": 1.75, "ωB97M-V": 0.72}], "agreement": {"margin": 0.03, "all methods but RPBE": {"on_each_member's_sign": {"agree": 2, "disagree": 1}, "on_each_pair's_order": {"agree": 3, "disagree": 0}}, "all methods": {"on_each_member's_sign": {"agree": 2, "disagree": 1}, "on_each_pair's_order": {"agree": 3, "disagree": 0}}, "HSE06-D3(BJ) against r²SCAN+rVV10": {"on_each_member's_sign": {"agree": 2, "disagree": 1}, "on_each_pair's_order": {"agree": 3, "disagree": 0}, "mean_difference": 0.107, "mean_absolute_difference_as_percent_of_the_mean_size": 15.2, "mean_absolute_difference_in_changes_between_members_as_percent_of_their_mean_size": 5.9}, "rev-vdW-DF2 against r²SCAN+rVV10": {"on_each_member's_sign": {"agree": 2, "disagree": 1}, "on_each_pair's_order": {"agree": 3, "disagree": 0}, "mean_difference": 0.127, "mean_absolute_difference_as_percent_of_the_mean_size": 18.0, "mean_absolute_difference_in_changes_between_members_as_percent_of_their_mean_size": 2.4}, "ωB97M-V against r²SCAN+rVV10": {"on_each_member's_sign": {"agree": 3, "disagree": 0}, "on_each_pair's_order": {"agree": 3, "disagree": 0}, "mean_difference": -0.0467, "mean_absolute_difference_as_percent_of_the_mean_size": 6.6, "mean_absolute_difference_in_changes_between_members_as_percent_of_their_mean_size": 2.9}, "RPBE against r²SCAN+rVV10": {"on_each_member's_sign": {"agree": 2, "disagree": 1}, "on_each_pair's_order": {"agree": 3, "disagree": 0}, "mean_difference": 0.883, "mean_absolute_difference_as_percent_of_the_mean_size": 125.6, "mean_absolute_difference_in_changes_between_members_as_percent_of_their_mean_size": 13.7}}}, {"quantity": "the energy for the atom to leave with its ligands, in eV", "methods_and_checks": ["A model of a step in thermal atomic layer etching. Materials and reagents are varied systematically, so this pair needn't be a known or workable etch. Each value is the energy of its equation's right side less the left, so a large positive one is a very unfavourable step. What isn't in square brackets is a gas. Each gas is the one written molecule, though some would condense or form dimers, as those of Al and Ga do strongly. Plane-wave PAW DFT, with no zero-point terms. Learned potentials proposed the structures, r²SCAN+rVV10 converged them, and any other method is a single point on those. RPBE has no dispersion term, so can put a state that dispersion binds, as it does a large adsorbed molecule, far too high. This sort missed our check against the temperatures at which chlorosilanes and TiCl₄ begin to etch fluoride powders, which tests only an order. Over 17 cases, the energy of an atom's whole removal from one flat face in r²SCAN+rVV10 put 28 of 38 like pairs (74%) in the measured order, where the mark was 75% and chance gives 50%. Those cases rest on seven slabs, and no other ligand or sort of surface was tested. With two or more ligands on the atom, one search alone can miss a far lower form. "], "members": [{"member": "1", "note": "[Al with 1 CH₃COO] → [vacancy] + AlF₂(CH₃COO). In r²SCAN+rVV10 the vacancy can heal by 0.7 eV.", "r²SCAN+rVV10": 6.46, "HSE06-D3(BJ)": 5.95, "rev-vdW-DF2": 5.47, "RPBE": 3.5, "ωB97M-V": 6.27}, {"member": "2", "note": "[Al with 2 CH₃COO] → [vacancy] + AlF(CH₃COO)₂. By a learned potential, the surface with 2 CH₃COO on its Al atom and 2 F fewer is metastable by about 1.1 eV. In r²SCAN+rVV10 the vacancy can heal by 0.7 eV.", "r²SCAN+rVV10": 6.57, "HSE06-D3(BJ)": 5.88, "rev-vdW-DF2": 5.54, "RPBE": 2.81, "ωB97M-V": 6.45}, {"member": "3", "note": "[Al with 3 CH₃COO] → [vacancy] + Al(CH₃COO)₃. With 3 CH₃COO, 1 of the surface's own F has gone to a new site, and that state's energy includes this, on which the methods can differ much. By a learned potential, the surface with 3 CH₃COO on its Al atom and 3 F fewer is metastable by about 1.9 eV. In r²SCAN+rVV10 the vacancy can heal by 0.7 eV.", "r²SCAN+rVV10": 5.8, "HSE06-D3(BJ)": 5.06, "rev-vdW-DF2": 4.7, "RPBE": 1.32, "ωB97M-V": 5.73}], "agreement": {"margin": 0.03, "all methods but RPBE": {"on_each_member's_sign": {"agree": 3, "disagree": 0}, "on_each_pair's_order": {"agree": 2, "disagree": 1}}, "all methods": {"on_each_member's_sign": {"agree": 3, "disagree": 0}, "on_each_pair's_order": {"agree": 2, "disagree": 1}}, "HSE06-D3(BJ) against r²SCAN+rVV10": {"on_each_member's_sign": {"agree": 3, "disagree": 0}, "on_each_pair's_order": {"agree": 2, "disagree": 1}, "mean_difference": -0.647, "mean_absolute_difference_as_percent_of_the_mean_size": 10.3, "mean_absolute_difference_in_changes_between_members_as_percent_of_their_mean_size": 29.9}, "rev-vdW-DF2 against r²SCAN+rVV10": {"on_each_member's_sign": {"agree": 3, "disagree": 0}, "on_each_pair's_order": {"agree": 3, "disagree": 0}, "mean_difference": -1.04, "mean_absolute_difference_as_percent_of_the_mean_size": 16.6, "mean_absolute_difference_in_changes_between_members_as_percent_of_their_mean_size": 14.3}, "ωB97M-V against r²SCAN+rVV10": {"on_each_member's_sign": {"agree": 3, "disagree": 0}, "on_each_pair's_order": {"agree": 3, "disagree": 0}, "mean_difference": -0.127, "mean_absolute_difference_as_percent_of_the_mean_size": 2.0, "mean_absolute_difference_in_changes_between_members_as_percent_of_their_mean_size": 15.6}, "RPBE against r²SCAN+rVV10": {"on_each_member's_sign": {"agree": 3, "disagree": 0}, "on_each_pair's_order": {"agree": 2, "disagree": 1}, "mean_difference": -3.73, "mean_absolute_difference_as_percent_of_the_mean_size": 59.5, "mean_absolute_difference_in_changes_between_members_as_percent_of_their_mean_size": 197.4}}}, {"quantity": "the energy of the whole removal from this site, in eV", "methods_and_checks": ["A model of a step in thermal atomic layer etching. Materials and reagents are varied systematically, so this pair needn't be a known or workable etch. Each value is the energy of its equation's right side less the left, so a large positive one is a very unfavourable step. What isn't in square brackets is a gas. Each gas is the one written molecule, though some would condense or form dimers, as those of Al and Ga do strongly. Plane-wave PAW DFT, with no zero-point terms. Learned potentials proposed the structures, r²SCAN+rVV10 converged them, and any other method is a single point on those. RPBE has no dispersion term, so can put a state that dispersion binds, as it does a large adsorbed molecule, far too high. This sort missed our check against the temperatures at which chlorosilanes and TiCl₄ begin to etch fluoride powders, which tests only an order. Over 17 cases, the energy of an atom's whole removal from one flat face in r²SCAN+rVV10 put 28 of 38 like pairs (74%) in the measured order, where the mark was 75% and chance gives 50%. Those cases rest on seven slabs, and no other ligand or sort of surface was tested. With two or more ligands on the atom, one search alone can miss a far lower form. "], "members": [{"member": "1", "note": "[surface] + CH₃COOH → [vacancy] + AlF₂(CH₃COO) + HF. In r²SCAN+rVV10 the vacancy can heal by 0.7 eV.", "r²SCAN+rVV10": 5.19, "HSE06-D3(BJ)": 4.73, "rev-vdW-DF2": 4.35, "RPBE": 2.93, "ωB97M-V": 4.98}, {"member": "2", "note": "[surface] + 2 CH₃COOH → [vacancy] + AlF(CH₃COO)₂ + 2 HF. In r²SCAN+rVV10 the vacancy can heal by 0.7 eV.", "r²SCAN+rVV10": 5.25, "HSE06-D3(BJ)": 4.79, "rev-vdW-DF2": 4.46, "RPBE": 3.15, "ωB97M-V": 5.04}, {"member": "3", "note": "[surface] + 3 CH₃COOH → [vacancy] + Al(CH₃COO)₃ + 3 HF. In r²SCAN+rVV10 the vacancy can heal by 0.7 eV.", "r²SCAN+rVV10": 5.25, "HSE06-D3(BJ)": 4.82, "rev-vdW-DF2": 4.53, "RPBE": 3.41, "ωB97M-V": 5.04}], "agreement": {"margin": 0.03, "all methods but RPBE": {"on_each_member's_sign": {"agree": 3, "disagree": 0}, "on_each_pair's_order": {"agree": 2, "disagree": 0, "too_close_to_tell": 1}}, "all methods": {"on_each_member's_sign": {"agree": 3, "disagree": 0}, "on_each_pair's_order": {"agree": 2, "disagree": 0, "too_close_to_tell": 1}}, "HSE06-D3(BJ) against r²SCAN+rVV10": {"on_each_member's_sign": {"agree": 3, "disagree": 0}, "on_each_pair's_order": {"agree": 2, "disagree": 0, "too_close_to_tell": 1}, "mean_difference": -0.45, "mean_absolute_difference_as_percent_of_the_mean_size": 8.6, "mean_absolute_difference_in_changes_between_members_as_percent_of_their_mean_size": 50.0}, "rev-vdW-DF2 against r²SCAN+rVV10": {"on_each_member's_sign": {"agree": 3, "disagree": 0}, "on_each_pair's_order": {"agree": 2, "disagree": 0, "too_close_to_tell": 1}, "mean_difference": -0.783, "mean_absolute_difference_as_percent_of_the_mean_size": 15.0, "mean_absolute_difference_in_changes_between_members_as_percent_of_their_mean_size": 200.0}, "ωB97M-V against r²SCAN+rVV10": {"on_each_member's_sign": {"agree": 3, "disagree": 0}, "on_each_pair's_order": {"agree": 2, "disagree": 0, "too_close_to_tell": 1}, "mean_difference": -0.21, "mean_absolute_difference_as_percent_of_the_mean_size": 4.0, "mean_absolute_difference_in_changes_between_members_as_percent_of_their_mean_size": 0.0}, "RPBE against r²SCAN+rVV10": {"on_each_member's_sign": {"agree": 3, "disagree": 0}, "on_each_pair's_order": {"agree": 2, "disagree": 0, "too_close_to_tell": 1}, "mean_difference": -2.07, "mean_absolute_difference_as_percent_of_the_mean_size": 39.5, "mean_absolute_difference_in_changes_between_members_as_percent_of_their_mean_size": 700.0}}}, {"quantity": "the energy of the whole removal from the bulk crystal, in eV", "methods_and_checks": ["A model of a step in thermal atomic layer etching. Materials and reagents are varied systematically, so this pair needn't be a known or workable etch. Each value is the energy of its equation's right side less the left, so a large positive one is a very unfavourable step. What isn't in square brackets is a gas. Each gas is the one written molecule, though some would condense or form dimers, as those of Al and Ga do strongly. Plane-wave PAW DFT, with no zero-point terms. Learned potentials proposed the structures, r²SCAN+rVV10 converged them, and any other method is a single point on those. RPBE has no dispersion term, so can put a state that dispersion binds, as it does a large adsorbed molecule, far too high. This sort missed our check against the temperatures at which chlorosilanes and TiCl₄ begin to etch fluoride powders, which tests only an order. Over 17 cases, the energy of an atom's whole removal from one flat face in r²SCAN+rVV10 put 28 of 38 like pairs (74%) in the measured order, where the mark was 75% and chance gives 50%. Those cases rest on seven slabs, and no other ligand or sort of surface was tested. With two or more ligands on the atom, one search alone can miss a far lower form. "], "members": [{"member": "1", "note": "[Al's share of the crystal] + CH₃COOH → AlF₂(CH₃COO) + HF.", "r²SCAN+rVV10": 2.93, "HSE06-D3(BJ)": 2.64, "rev-vdW-DF2": 2.42, "RPBE": 1.5, "ωB97M-V": 2.77}, {"member": "2", "note": "[Al's share of the crystal] + 2 CH₃COOH → AlF(CH₃COO)₂ + 2 HF.", "r²SCAN+rVV10": 2.98, "HSE06-D3(BJ)": 2.7, "rev-vdW-DF2": 2.54, "RPBE": 1.73, "ωB97M-V": 2.83}, {"member": "3", "note": "[Al's share of the crystal] + 3 CH₃COOH → Al(CH₃COO)₃ + 3 HF.", "r²SCAN+rVV10": 2.99, "HSE06-D3(BJ)": 2.73, "rev-vdW-DF2": 2.6, "RPBE": 1.98, "ωB97M-V": 2.83}], "agreement": {"margin": 0.03, "all methods but RPBE": {"on_each_member's_sign": {"agree": 3, "disagree": 0}, "on_each_pair's_order": {"agree": 2, "disagree": 0, "too_close_to_tell": 1}}, "all methods": {"on_each_member's_sign": {"agree": 3, "disagree": 0}, "on_each_pair's_order": {"agree": 2, "disagree": 0, "too_close_to_tell": 1}}, "HSE06-D3(BJ) against r²SCAN+rVV10": {"on_each_member's_sign": {"agree": 3, "disagree": 0}, "on_each_pair's_order": {"agree": 2, "disagree": 0, "too_close_to_tell": 1}, "mean_difference": -0.277, "mean_absolute_difference_as_percent_of_the_mean_size": 9.3, "mean_absolute_difference_in_changes_between_members_as_percent_of_their_mean_size": 50.0}, "rev-vdW-DF2 against r²SCAN+rVV10": {"on_each_member's_sign": {"agree": 3, "disagree": 0}, "on_each_pair's_order": {"agree": 2, "disagree": 0, "too_close_to_tell": 1}, "mean_difference": -0.447, "mean_absolute_difference_as_percent_of_the_mean_size": 15.1, "mean_absolute_difference_in_changes_between_members_as_percent_of_their_mean_size": 200.0}, "ωB97M-V against r²SCAN+rVV10": {"on_each_member's_sign": {"agree": 3, "disagree": 0}, "on_each_pair's_order": {"agree": 2, "disagree": 0, "too_close_to_tell": 1}, "mean_difference": -0.157, "mean_absolute_difference_as_percent_of_the_mean_size": 5.3, "mean_absolute_difference_in_changes_between_members_as_percent_of_their_mean_size": 16.7}, "RPBE against r²SCAN+rVV10": {"on_each_member's_sign": {"agree": 3, "disagree": 0}, "on_each_pair's_order": {"agree": 2, "disagree": 0, "too_close_to_tell": 1}, "mean_difference": -1.23, "mean_absolute_difference_as_percent_of_the_mean_size": 41.5, "mean_absolute_difference_in_changes_between_members_as_percent_of_their_mean_size": 700.0}}}]}